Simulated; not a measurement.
{"formula": "TeO2", "space_group": "P4_12_12", "property": "point defect", "of": {"defect": "F on O's site"}, "method": {"name": "HSE06 supercell at one k-point, with the atoms relaxed from where r²SCAN left them after a search in PBEsol, and corrected for its size, with r²SCAN's changes of energy in a larger supercell of 96 atoms", "program": "VASP 6.6.1, with our DFT code for the band gap and the permittivities, and pydefect 0.10.1 for the correction", "known_error": "Twenty donors' levels were 0.13 eV from measured ones on average, but the eight deeper than 0.1 eV were 0.3 off and the worst 1.2; those tests had no larger supercell and no relaxation in the hybrid."}, "notes": ["Charges from +1 to −1 were calculated, in a supercell of 48 atoms whose images lie 9.7 Å apart. There, at one mean-value k-point, away from Γ, VASP relaxed ten defect structures with PBEsol, and then, with r²SCAN, the best at each charge that the defect held. A relaxation stops, often at its first step in the second functional, once it is predicted to gain under 4 meV more in the first or 8 meV in the second, and that gain is counted. One that runs out of steps may have up to 50 meV left. The size correction (after Kumagai and Oba) uses a static permittivity of 20 to 24 by axis.", "Only the nearest neighbours are listed, so longer bonds may be left out.", "The remaining notes are on the crystal's structure and ground state.", "The gap in r²SCAN is typically 20 to 30% too narrow, by our tests."], "caution": "Some of these results are doubtful; see the notes after them.", "values": {"host_band_gap_eV": 4.16, "stable_charges": [1, -1], "transition_levels": [{"charges": "+1/-1", "above_valence_band_eV": 2.83, "below_conduction_band_eV": 1.33}]}, "structure": {"cell": {"a": 4.845, "c": 7.704}, "sites": [["Te", "4a", 0.0299, 0.0299, 0], ["O", "8b", 0.1388, 0.262, 0.184]], "relaxed_in": "r²SCAN", "starting_structure": "a measured one from the Crystallography Open Database"}, "ground_state": {"method": "r²SCAN", "program": "our DFT code", "energy_above_hull_meV_per_atom": 0, "magnetic_order": "none"}, "notes_on_the_results": {"notes": ["VASP then relaxed the perfect cell and three of the defect's structures in HSE06, on the same lattice. The perfect cell's atoms moved by up to 0.02 Å, which gained 0.11 eV, and the defect's structures were given the same moves beforehand. The valence-band top is the perfect cell's highest level, moved by r²SCAN's step from its k-point to the true top, and the gap of 4.2 eV is HSE06's by our DFT code. These values leave out spin–orbit coupling, which narrows the ground state's gap by 0.09 eV.", "With r²SCAN, VASP also relaxed the states that are stable or nearly so in a larger supercell, of 96 atoms whose images lie 12.4 Å apart, and corrected them likewise. That changed their energies by +0.03 eV at +1, 0.00 eV at 0 and −0.02 eV at −1. HSE06 wasn't run in that cell, and its energies at those charges are given the same changes.", "As the Fermi level rises through the gap, the defect's charge goes from +1 to −1. (+1/−1) lies 2.83 eV above the valence-band top and 1.33 eV below the conduction-band bottom. It takes more than one electron at once (negative U), and there the charge 0 lies 0.24 eV higher.", "Counting from the valence-band top, the study from r²SCAN's energies, in the same gap, has (+1/−1) at 2.82 eV.", "At a charge of +1, it has 1 Te at 1.96 Å, where O had 2 Te at 1.88 to 2.11 Å. At a charge of −1, it has 2 Te at 2.10 to 2.54 Å and 1 O at 2.47 Å, where O had 2 Te at 1.88 to 2.11 Å, and lies 1.1 Å off the site.", "The defect's own relaxation in HSE06 gained 0.01 eV at +1, 0.01 eV at 0 and 0.01 eV at −1.", "The following capture's numbers are only for information, and aren't settled, since one of its two states isn't counted as stable. At a charge of −1 the defect can capture a hole from the valence-band top, which frees 2.59 eV. The atoms then move, by 5.0 amu^½ Å in mass-weighted distance, and give 0.95 eV to phonons, so the emission peaks at 1.64 eV. Of that relaxation, 0.31 eV is the correction for the cell's size, mostly for the ions' polarisation beyond it. The motion and its forces are only those within the cell. By the forces that set off that motion, the phonons' mean energy is 52 meV, and so the Huang–Rhys factor is 18. That makes the band 0.52 eV wide at half its height in the cold, and 0.60 eV at 300 K. The two states' parabolas cross 0.71 eV up, which is the classical barrier to capture without light. Any error in HSE06's gap passes into these energies. This capture is at the level (0/−1), 2.59 eV above the valence-band top and 1.56 eV below the conduction-band bottom. That isn't among the levels above, since the state at a charge of 0 misses being stable by 0.24 eV where it comes nearest. In that state, with one unpaired electron and 68% of the atoms' spin on one Te, it has 1 Te at 2.09 Å, where O had 2 Te at 1.88 to 2.11 Å, and lies 0.7 Å off the site.", "HSE06 often makes so wide a gap too narrow, by a few tenths of an eV or, in the widest, by over 2 eV, so levels may lie further from one edge or both than is given, and one just inside the true gap may be missed.", "Another form of this crystal is 1 meV per atom lower, so this one may be unstable to a distortion that this supercell can't hold."]}, "run_times": {"this_property": ["Our DFT code, r²SCAN single point (12 atoms, 75 k-points): 4 s on 4 vCPUs (AMD EPYC).", "Our DFT code, HSE06 single point with band energies (12 atoms, 32 k-points, bands at 2 k-points): 31 s on 16 vCPUs (Intel Xeon).", "Our DFT code, r²SCAN single point with band energies (12 atoms, 108 k-points, bands at 4 k-points): 9 s on 4 vCPUs (Intel Xeon).", "Our DFT code, r²SCAN DFPT Γ-point phonons, permittivity and Born charges with their ground state (12 atoms, 75 k-points, 75-point k-mesh for the density and further k-points of its own for the field's response): 18 s on 16 vCPUs (AMD EPYC).", "pydefect, finite-size charge corrections, 14 runs: 2 to 3 s each on 4 vCPUs (AMD EPYC), summing to 31 s.", "Its runs, timed or not, include those on the perfect crystal, and the semilocal search for the defect's structures."]}}